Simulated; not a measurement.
{"material": "V₃B₂ on BAs(001)", "family": "metallic compounds on III–V and II–VI semiconductors", "design": {"semiconductor": "BAs", "face": "(001)", "contact": "V3B2"}, "name": "V₃B₂ on BAs(001)", "semiconductor": "BAs", "semiconductor_face": "(001)", "contact": "V3B2", "contact_structure": "relaxed from COD 1510850", "contact_space_group": "P4/mbm", "spin": "none, so any magnetic order is left out", "terminating_element": null, "segregated_element": null, "method": "Periodic cells of alternating semiconductor and contact, each with two interfaces and its own orientation of the contact, which takes the strain. The learned potential PET-MAD chose each cell's endings and arrangement. Our DFT code then relaxed all but the semiconductor's middle in r²SCAN (PAW, 480 eV). A barrier joins r²SCAN's Fermi level to the bulk's HSE06 band edges through the electrostatic potential in that middle, with spin–orbit coupling in the valence edge. It and the interface energy are means of the cell's two interfaces. The interface energy is against the bulk semiconductor and the strained contact, whose strain energy is the learned potential's, at the chemical potentials given, which are in the middle of any range that is left free, and against the pure element for any added atoms. That with no reservoir has each cell at the potentials that favour it least, of those that the two crystals allow. A relaxation has settled once its forces are under 0.12 eV/Å and the next step promises under 0.03 eV, or once they are under 0.35 eV/Å and two steps have gained under 0.03 eV.", "check_against_measurements": {"summary": "This method failed its comparison with measurements on such contacts. Against 47 published barriers of cleanly laid contacts on III–V crystals, nearly all pure metals and two on an antimony-covered face, it was 0.30 eV off (root mean square), and 0.19 eV too low on average. The difference between two contacts on one crystal was 0.22 eV off, which is worse than the 0.17 eV of predicting none, though the difference between two semiconductors under one metal did beat that. These compounds, the ordered alloys and interface energies are unchecked. So these values are this method's, and aren't known to be a real contact's.", "properties": {}}, "notes": ["with one cell, the barrier is that of the arrangement found, and another search could give a different one", "arsenic's chemical potential is against its layers as r²SCAN relaxed them, which lie much further apart than in grey arsenic", "every interface is clean and at 0 K; the search lets the outer 3 to 4 Å of each crystal mix, which for a reactive metal can take up most or all of the contact, as that may be only 11 Å thick", "the search is short and can miss the lowest arrangement, and the barriers have no image lowering or band bending", "the k-mesh is shifted to leave out the zone's centre, so states at a band's very edge aren't sampled; a negative barrier means that the Fermi level lies in the band, and its size is rough", "VASP supplied the band edges' small steps from the k-mesh to the true extrema, and the spin–orbit shift"], "electron_barrier_eV": 1.22, "hole_barrier_eV": 0.54, "hse06_band_gap_eV": 1.76, "interface_energy_J_per_m2": 2.52, "interface_energy_with_no_reservoir_J_per_m2": 2.55, "values_are": "means over the cells", "cells_without_a_result": 0, "barrier_standard_error_eV": 0.14, "barrier_standard_error_is": "from the 0.14 eV by which such a contact's cells usually scatter", "chemical_potentials_against_the_elements_eV": {"B": -0.1, "As": -0.1, "V": -1.26}, "cells": [{"contact_face": "(100)", "contact_strains_percent": [6.7, -6.0], "area_angstrom2": 68.7, "formula": "As61B98V59", "electron_barrier_eV": 1.22, "hole_barrier_eV": 0.54, "interface_energy_J_per_m2": 2.52, "rough_electron_barriers_at_the_semiconductors_upper_and_lower_faces_from_the_field_in_its_middle_eV": [1.17, 1.28], "k_mesh": [4, 4, 1], "largest_force_eV_per_angstrom": 0.101, "relaxation_settled": true, "thickest_mixed_layer_angstrom": 0.2, "contact_atoms": 102, "contact_atoms_over_3.6_angstrom_from_the_semiconductors": 69, "structure_from_the_learned_potential": {"lattice_angstrom": [[6.769, 0.0, 0.0], [0.0, 10.154, 0.0], [2.044, 2.788, 38.964]], "species": ["B", "B", "B", "B", "V", "V", "V", "V", "V", "V", "V", "V", "B", "B", "B", "B", "B", "V", "V", "B", "V", "B", "B", "B", "As", "As", "As", "As", "As", "As", "B", "B", "B", "B", "B", "B", "As", "As", "As", "As", "As", "As", "B", "B", "B", "B", "B", "B", "As", "As", "As", "As", "As", "As", "B", "B", "B", "B", "B", "B", "As", "As", "As", "As", "As", "As", "B", "B", "B", "B", "B", "B", "As", "As", "As", "As", "As", "As", "B", "B", "B", "B", "B", "B", "As", "As", "As", "As", "As", "As", "B", "B", "B", "B", "B", "B", "As", "As", "As", "As", "As", "As", "B", "B", "B", "B", "B", "B", "As", "As", "As", "As", "As", "As", "B", "B", "B", "B", "B", "B", "As", "As", "As", "As", "As", "As", "B", "B", "B", "B", "B", "B", "As", "As", "As", "As", "As", "As", "As", "B", "B", "B", "V", "V", "V", "V", "V", "V", "V", "V", "B", "B", "B", "B", "V", "V", "V", "V", "B", "B", "B", "B", "V", "V", "V", "V", "V", "V", "V", "V", "B", "B", "B", "B", "V", "V", "V", "V", "B", "B", "B", "B", "V", "V", "V", "V", "V", "V", "V", "V", "B", "B", "B", "B", "V", "V", "V", "V", "B", "B", "B", "B", "V", "V", "V", "V", "V", "V", "V", "V", "B", "B", "B", "B", "V", "V", "V", "V"], "cartesian_positions_angstrom": [[1.853, 0.695, -15.702], [0.145, 3.243, -15.659], [3.575, 8.307, -15.639], [5.262, 5.757, -15.616], [5.853, 7.798, -15.368], [0.745, 5.27, -15.32], [4.155, 0.162, -15.258], [2.389, 2.726, -15.213], [0.01, 1.476, -14.502], [3.334, 6.518, -14.499], [5.019, 3.94, -14.43], [1.664, 9.163, -14.364], [0.988, 7.1, -14.177], [4.434, 1.907, -14.147], [2.558, 4.562, -14.079], [6.164, 9.603, -14.08], [6.643, 8.135, -13.411], [0.661, 3.663, -13.38], [5.945, 6.048, -13.287], [5.101, 0.592, -13.254], [4.449, 8.462, -13.215], [1.631, 5.743, -13.2], [2.159, 7.595, -12.928], [5.515, 2.272, -12.923], [5.204, 3.64, -11.493], [1.696, 0.358, -11.487], [1.778, 2.909, -11.339], [5.016, 9.99, -11.323], [4.947, 6.965, -11.27], [1.674, 6.674, -11.246], [6.777, 0.037, -10.243], [3.454, 3.353, -10.233], [0.068, 3.389, -10.184], [3.328, 0.038, -10.184], [6.714, 6.807, -10.152], [3.337, 6.708, -10.075], [0.014, 8.512, -8.987], [6.731, 1.699, -8.983], [0.026, 5.078, -8.981], [3.324, 8.479, -8.968], [3.441, 1.696, -8.964], [3.401, 5.019, -8.959], [1.692, 1.714, -7.806], [5.064, 8.479, -7.801], [5.096, 5.042, -7.78], [1.7, 5.073, -7.772], [1.673, 8.482, -7.754], [5.086, 1.684, -7.742], [5.081, 6.767, -6.606], [1.688, 0.023, -6.582], [1.685, 3.387, -6.578], [1.695, 6.774, -6.583], [5.076, 10.147, -6.571], [5.085, 3.376, -6.562], [3.38, 0.004, -5.382], [3.382, 3.386, -5.382], [3.39, 6.774, -5.393], [-0.0, 0.002, -5.38], [0.003, 3.381, -5.372], [-0.001, 6.768, -5.392], [3.384, 1.695, -4.186], [3.385, 5.082, -4.191], [3.385, 8.464, -4.19], [0.0, 1.691, -4.182], [0.0, 5.079, -4.188], [0.002, 8.46, -4.19], [5.077, 8.461, -2.992], [5.077, 1.692, -2.992], [5.077, 5.077, -2.992], [1.692, 8.461, -2.992], [1.692, 1.692, -2.992], [1.692, 5.077, -2.992], [5.077, 0.0, -1.795], [5.077, 3.384, -1.795], [5.077, 6.769, -1.795], [1.692, 0.0, -1.795], [1.692, 3.384, -1.795], [1.692, 6.769, -1.795], [0.0, 6.769, -0.598], [0.0, 0.0, -0.598], [0.0, 3.384, -0.598], [3.384, 6.769, -0.598], [3.384, 0.0, -0.598], [3.384, 3.384, -0.598], [0.0, 8.461, 0.598], [0.0, 1.692, 0.598], [0.0, 5.077, 0.598], [3.384, 8.461, 0.598], [3.384, 1.692, 0.598], [3.384, 5.077, 0.598], [1.692, 5.077, 1.795], [1.692, 8.461, 1.795], [1.692, 1.692, 1.795], [5.077, 5.077, 1.795], [5.077, 8.461, 1.795], [5.077, 1.692, 1.795], [1.692, 6.769, 2.992], [1.692, 0.0, 2.992], [1.692, 3.384, 2.992], [5.077, 6.769, 2.992], [5.077, 0.0, 2.992], [5.077, 3.384, 2.992], [3.373, 3.383, 4.189], [3.379, 6.762, 4.191], [3.373, 0.004, 4.188], [0.011, 3.379, 4.186], [0.002, 6.763, 4.192], [0.01, 0.009, 4.179], [3.37, 5.062, 5.4], [3.377, 8.462, 5.37], [3.359, 1.701, 5.392], [0.013, 5.055, 5.393], [0.02, 8.478, 5.36], [0.01, 1.696, 5.388], [5.091, 8.495, 6.51], [5.07, 1.692, 6.537], [5.08, 5.028, 6.568], [1.692, 8.459, 6.586], [1.686, 5.074, 6.634], [1.677, 1.694, 6.637], [5.13, 6.786, 7.63], [5.056, 0.034, 7.716], [5.038, 3.312, 7.803], [1.707, 10.119, 7.817], [1.706, 6.795, 7.824], [1.653, 3.394, 7.868], [3.515, 6.831, 8.831], [6.716, 10.133, 8.924], [6.716, 6.776, 8.969], [3.434, 0.007, 9.01], [3.342, 3.294, 9.063], [6.688, 3.365, 9.07], [3.775, 5.121, 9.942], [3.773, 8.457, 10.12], [6.41, 8.483, 10.134], [0.06, 1.59, 10.204], [6.361, 5.13, 10.214], [3.204, 1.599, 10.371], [2.08, 5.941, 11.577], [5.649, 1.082, 11.907], [0.572, 8.649, 11.927], [4.015, 3.554, 12.166], [1.225, 0.556, 12.207], [4.681, 5.448, 12.248], [6.21, 3.083, 12.295], [2.786, 8.114, 12.326], [3.647, 1.682, 12.9], [5.34, 9.322, 12.913], [0.16, 6.782, 13.092], [2.002, 4.172, 13.18], [4.71, 7.289, 13.465], [3.031, 9.844, 13.488], [1.357, 2.207, 13.51], [6.436, 4.741, 13.577], [6.173, 1.254, 14.032], [1.059, 8.864, 14.035], [2.785, 6.31, 14.061], [4.511, 3.769, 14.173], [4.212, 0.283, 14.644], [5.86, 7.916, 14.657], [0.826, 5.359, 14.711], [2.53, 2.778, 14.723], [3.566, 8.403, 15.097], [1.887, 0.776, 15.106], [5.255, 5.879, 15.137], [0.202, 3.316, 15.147], [1.029, 7.127, 15.927], [2.731, 4.579, 15.941], [6.103, 9.665, 15.899], [4.423, 2.033, 15.934], [3.327, 6.621, 16.313], [5.033, 4.078, 16.348], [1.638, 9.155, 16.298], [6.722, 1.528, 16.31], [5.314, 7.596, 16.942], [0.244, 5.054, 16.958], [3.629, 10.122, 16.934], [1.94, 2.502, 16.955], [0.528, 8.563, 17.558], [2.221, 6.027, 17.572], [5.613, 0.937, 17.565], [3.916, 3.479, 17.585], [4.521, 5.517, 17.971], [6.217, 2.971, 17.972], [2.83, 8.056, 17.958], [1.141, 0.435, 17.961], [0.288, 6.787, 18.79], [1.983, 4.247, 18.793], [5.367, 9.32, 18.787], [3.676, 1.703, 18.79], [4.759, 7.291, 19.187], [6.448, 4.755, 19.188], [3.068, 9.827, 19.177], [1.373, 2.215, 19.18], [1.086, 8.853, 19.802], [2.776, 6.32, 19.809], [6.166, 1.235, 19.808], [4.473, 3.778, 19.815], [5.871, 7.885, 20.441], [0.794, 5.349, 20.436], [4.184, 0.268, 20.428], [2.487, 2.809, 20.429], [5.258, 5.854, 20.838], [0.18, 3.318, 20.822], [3.572, 8.388, 20.822], [1.88, 0.776, 20.814], [1.032, 7.121, 21.653], [2.725, 4.589, 21.642], [6.115, 9.658, 21.657], [4.426, 2.051, 21.65], [3.346, 6.609, 22.055], [5.03, 4.088, 22.072], [1.648, 9.141, 22.024], [6.714, 1.549, 22.04], [5.323, 7.563, 22.705], [0.242, 5.037, 22.67], [3.647, 10.15, 22.649], [1.945, 2.517, 22.655]]}, "structure_relaxed_in_r2scan": {"lattice_angstrom": [[6.769, 0.0, 0.0], [0.0, 10.154, 0.0], [2.021, 2.789, 38.971]], "species": ["B", "B", "B", "B", "V", "V", "V", "V", "V", "V", "V", "V", "B", "B", "B", "B", "B", "V", "V", "B", "V", "B", "B", "B", "As", "As", "As", "As", "As", "As", "B", "B", "B", "B", "B", "B", "As", "As", "As", "As", "As", "As", "B", "B", "B", "B", "B", "B", "As", "As", "As", "As", "As", "As", "B", "B", "B", "B", "B", "B", "As", "As", "As", "As", "As", "As", "B", "B", "B", "B", "B", "B", "As", "As", "As", "As", "As", "As", "B", "B", "B", "B", "B", "B", "As", "As", "As", "As", "As", "As", "B", "B", "B", "B", "B", "B", "As", "As", "As", "As", "As", "As", "B", "B", "B", "B", "B", "B", "As", "As", "As", "As", "As", "As", "B", "B", "B", "B", "B", "B", "As", "As", "As", "As", "As", "As", "B", "B", "B", "B", "B", "B", "As", "As", "As", "As", "As", "As", "As", "B", "B", "B", "V", "V", "V", "V", "V", "V", "V", "V", "B", "B", "B", "B", "V", "V", "V", "V", "B", "B", "B", "B", "V", "V", "V", "V", "V", "V", "V", "V", "B", "B", "B", "B", "V", "V", "V", "V", "B", "B", "B", "B", "V", "V", "V", "V", "V", "V", "V", "V", "B", "B", "B", "B", "V", "V", "V", "V", "B", "B", "B", "B", "V", "V", "V", "V", "V", "V", "V", "V", "B", "B", "B", "B", "V", "V", "V", "V"], "cartesian_positions_angstrom": [[1.881, 0.709, -15.696], [0.166, 3.257, -15.661], [3.592, 8.32, -15.636], [5.278, 5.761, -15.627], [5.869, 7.79, -15.396], [0.767, 5.278, -15.325], [4.207, 0.18, -15.298], [2.431, 2.728, -15.247], [-0.005, 1.478, -14.52], [3.381, 6.507, -14.52], [5.016, 3.933, -14.445], [1.649, 9.148, -14.389], [0.983, 7.115, -14.165], [4.426, 1.92, -14.157], [2.576, 4.557, -14.084], [6.15, 9.612, -14.09], [6.59, 8.134, -13.421], [0.643, 3.7, -13.398], [5.924, 6.029, -13.317], [5.096, 0.606, -13.265], [4.433, 8.496, -13.228], [1.681, 5.758, -13.23], [2.233, 7.554, -12.964], [5.529, 2.274, -12.935], [5.209, 3.653, -11.498], [1.67, 0.351, -11.488], [1.75, 2.908, -11.332], [4.99, 10.001, -11.31], [4.973, 6.936, -11.289], [1.684, 6.672, -11.264], [6.768, 0.039, -10.238], [3.451, 3.352, -10.248], [0.066, 3.385, -10.185], [3.302, 0.032, -10.184], [6.719, 6.814, -10.154], [3.353, 6.699, -10.085], [0.014, 8.51, -8.984], [6.718, 1.7, -8.983], [0.02, 5.075, -8.983], [3.324, 8.471, -8.974], [3.428, 1.695, -8.971], [3.394, 5.008, -8.965], [1.685, 1.713, -7.808], [5.062, 8.473, -7.804], [5.09, 5.04, -7.78], [1.698, 5.072, -7.771], [1.673, 8.481, -7.754], [5.077, 1.68, -7.743], [5.076, 6.763, -6.608], [1.69, 0.023, -6.583], [1.681, 3.383, -6.581], [1.693, 6.772, -6.584], [5.072, 10.143, -6.573], [5.082, 3.374, -6.563], [3.381, 0.002, -5.381], [3.38, 3.385, -5.383], [3.388, 6.772, -5.392], [-0.001, 0.0, -5.382], [0.0, 3.38, -5.372], [-0.004, 6.766, -5.394], [3.384, 1.693, -4.187], [3.384, 5.08, -4.191], [3.384, 8.461, -4.19], [-0.001, 1.689, -4.183], [-0.001, 5.077, -4.189], [0.002, 8.458, -4.192], [5.077, 8.461, -2.992], [5.077, 1.692, -2.992], [5.077, 5.077, -2.992], [1.692, 8.461, -2.992], [1.692, 1.692, -2.992], [1.692, 5.077, -2.992], [5.077, 0.0, -1.795], [5.077, 3.384, -1.795], [5.077, 6.769, -1.795], [1.692, 0.0, -1.795], [1.692, 3.384, -1.795], [1.692, 6.769, -1.795], [0.0, 6.769, -0.598], [0.0, 0.0, -0.598], [0.0, 3.384, -0.598], [3.384, 6.769, -0.598], [3.384, 0.0, -0.598], [3.384, 3.384, -0.598], [0.0, 8.461, 0.598], [0.0, 1.692, 0.598], [0.0, 5.077, 0.598], [3.384, 8.461, 0.598], [3.384, 1.692, 0.598], [3.384, 5.077, 0.598], [1.692, 5.077, 1.795], [1.692, 8.461, 1.795], [1.692, 1.692, 1.795], [5.077, 5.077, 1.795], [5.077, 8.461, 1.795], [5.077, 1.692, 1.795], [1.692, 6.769, 2.992], [1.692, 0.0, 2.992], [1.692, 3.384, 2.992], [5.077, 6.769, 2.992], [5.077, 0.0, 2.992], [5.077, 3.384, 2.992], [3.374, 3.382, 4.189], [3.382, 6.76, 4.192], [3.373, 0.004, 4.188], [0.015, 3.376, 4.186], [0.004, 6.762, 4.194], [0.014, 0.005, 4.177], [3.381, 5.059, 5.4], [3.379, 8.461, 5.37], [3.365, 1.697, 5.39], [0.018, 5.051, 5.392], [0.02, 8.476, 5.362], [0.016, 1.688, 5.385], [5.092, 8.49, 6.509], [5.079, 1.686, 6.532], [5.091, 5.027, 6.569], [1.697, 8.456, 6.59], [1.696, 5.07, 6.631], [1.685, 1.685, 6.64], [5.135, 6.783, 7.633], [5.063, 0.027, 7.717], [5.055, 3.302, 7.796], [1.71, 10.119, 7.828], [1.719, 6.783, 7.821], [1.666, 3.385, 7.869], [3.527, 6.807, 8.842], [6.718, 10.132, 8.923], [6.728, 6.774, 8.958], [3.448, -0.007, 9.025], [3.365, 3.278, 9.062], [6.707, 3.362, 9.074], [3.804, 5.095, 9.953], [3.809, 8.434, 10.121], [6.43, 8.478, 10.116], [0.047, 1.582, 10.214], [6.351, 5.126, 10.201], [3.218, 1.585, 10.393], [2.095, 5.984, 11.589], [5.556, 1.096, 11.855], [0.546, 8.686, 11.925], [3.996, 3.544, 12.131], [1.261, 0.565, 12.217], [4.691, 5.433, 12.281], [6.183, 3.083, 12.349], [2.771, 8.143, 12.341], [3.61, 1.698, 12.951], [5.288, 9.332, 12.974], [0.151, 6.811, 13.126], [1.992, 4.19, 13.172], [4.702, 7.282, 13.489], [2.999, 9.857, 13.513], [1.346, 2.229, 13.519], [6.434, 4.761, 13.589], [6.167, 1.251, 14.023], [1.038, 8.869, 14.055], [2.767, 6.323, 14.063], [4.507, 3.778, 14.182], [4.194, 0.283, 14.66], [5.838, 7.919, 14.671], [0.822, 5.362, 14.722], [2.514, 2.791, 14.727], [3.573, 8.412, 15.104], [1.884, 0.788, 15.118], [5.261, 5.882, 15.153], [0.204, 3.33, 15.151], [1.017, 7.138, 15.927], [2.732, 4.59, 15.949], [6.086, 9.68, 15.909], [4.41, 2.043, 15.924], [3.329, 6.621, 16.322], [5.042, 4.075, 16.366], [1.638, 9.159, 16.318], [6.721, 1.531, 16.321], [5.307, 7.611, 16.953], [0.244, 5.066, 16.968], [3.62, 10.134, 16.947], [1.936, 2.512, 16.963], [0.513, 8.577, 17.565], [2.217, 6.04, 17.577], [5.602, 0.953, 17.569], [3.908, 3.491, 17.586], [4.519, 5.521, 17.97], [6.215, 2.973, 17.97], [2.822, 8.059, 17.956], [1.135, 0.437, 17.967], [0.282, 6.788, 18.795], [1.983, 4.25, 18.796], [5.363, 9.326, 18.793], [3.674, 1.706, 18.796], [4.752, 7.303, 19.192], [6.441, 4.764, 19.193], [3.06, 9.835, 19.186], [1.367, 2.224, 19.19], [1.083, 8.859, 19.804], [2.775, 6.328, 19.817], [6.159, 1.247, 19.814], [4.469, 3.786, 19.814], [5.872, 7.884, 20.44], [0.796, 5.348, 20.431], [4.181, 0.27, 20.43], [2.488, 2.81, 20.434], [5.248, 5.86, 20.839], [0.18, 3.325, 20.825], [3.568, 8.398, 20.828], [1.882, 0.785, 20.818], [1.031, 7.125, 21.655], [2.724, 4.601, 21.651], [6.122, 9.658, 21.661], [4.418, 2.056, 21.659], [3.336, 6.613, 22.061], [5.022, 4.083, 22.062], [1.647, 9.14, 22.031], [6.716, 1.549, 22.043], [5.318, 7.562, 22.699], [0.231, 5.051, 22.657], [3.647, 10.156, 22.658], [1.94, 2.523, 22.666]]}}], "run_times": ["structure search with the learned potential PET-MAD, 2 runs (190 to 218 atoms): 729 to 828 s each on 16 vCPUs (Intel Xeon).", "r²SCAN relaxation in our DFT code (218 atoms): 347 s on 16 vCPUs (AMD EPYC).", "r²SCAN single point in our DFT code (218 atoms): 493 s on 60 vCPUs (AMD EPYC)."]}